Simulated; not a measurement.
{"formula": "Pd3AuB", "space_group": "Amm2", "property": "Bader charges", "method": {"name": "r²SCAN, with Bader's analysis of the density", "program": "our DFT code", "known_error": "In our tests on over 100 crystals, our DFT code's and VASP's mean charges of an element differed by 0.01 e in the median, and by about 0.3 e at most, in perchlorates, where our DFT code's match a calculation with all the electrons."}, "notes": ["A Bader charge is not an oxidation state: in a salt it's usually smaller, and in an alloy it also counts how the atoms share the space.", "Our own script averages the atoms' charges, and gives any maximum of the density on a bond between two like atoms of a non-metal or metalloid to those atoms.", "Electrons between the atoms, as in an electride, count as an atom's unless the density has a maximum there.", "The values leave out spin–orbit coupling."], "values": {"mean_charges_e": {"Pd": -0.08, "Au": -0.16, "B": 0.4}, "mean_basin_volumes_Å3": {"Pd": 15.6, "Au": 18.2, "B": 5.8}}, "structure": {"cell": {"a": 3.104, "b": 5.723, "c": 7.983}, "sites": [["Pd", "2a", 0, 0, 0], ["Pd", "4e", 0.5, 0.2527, 0.2362], ["Au", "2a", 0, 0, 0.471], ["B", "2a", 0, 0, 0.748]], "relaxed_in": "r²SCAN", "starting_structure": "a calculated one from the Alexandria database"}, "ground_state": {"method": "r²SCAN", "program": "our DFT code", "energy_above_hull_meV_per_atom": 59, "magnetic_order": "none"}, "run_times": {"this_property": ["Our DFT code, r²SCAN single point with Bader charges (5 atoms, 1,300 k-points): 28 s on 4 vCPUs (AMD EPYC)."]}}